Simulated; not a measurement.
{"formula": "Y3HfRh4", "space_group": "P4/mmm", "property": "surface energy and work function", "of": {"face": "(1 1 0)", "termination": "Y3HfRh4, with Y3HfRh4 at 2.36 Å beneath it as cut"}, "method": {"name": "r²SCAN on a slab", "program": "dft", "known_error": "In our r²SCAN tests, work functions were 0.2 eV too low on average and up to 0.7 (37 faces of 16 crystals), and five elements' mean surface energies within 21% of measurement; compounds' are untested."}, "notes": ["The surface stress is rough: in our test on one face of a metal, it went from 0.8 to 1.9 N/m with the mesh and the thickness.", "The slab is bare and stoichiometric. A learned potential (PET-OMat) chose its cut and starting positions, from which r²SCAN relaxed it. A reconstruction may have been missed, and no other thickness was tried.", "The values leave out spin–orbit coupling."], "structure": {"cell": {"a": 3.339, "c": 13.823}, "sites": [["Y", "1a", 0, 0, 0], ["Y", "2g", 0, 0, 0.2532], ["Hf", "1b", 0, 0, 0.5], ["Rh", "2h", 0.5, 0.5, 0.1285], ["Rh", "2h", 0.5, 0.5, 0.3915]], "relaxed_in": "r²SCAN", "starting_structure": "a calculated one from the Alexandria database", "slab": {"atoms": 40, "thickness_A": 11.8, "surface_cell": {"a": 4.72, "b": 13.82, "gamma": 90.0}}}, "values": {"surface_energy_J_per_m2": 1.38, "work_function_eV": 3.64, "tensile_surface_stress_averaged_over_directions_N_per_m": 3.3, "outer_atoms_move_out_from_slab_middle_A": {"Y": 0.21, "Hf": -0.22, "Rh": {"least": -0.28, "greatest": -0.12}}}, "ground_state": {"method": "r²SCAN", "program": "dft", "energy_above_hull_meV_per_atom": 6, "magnetic_order": "none"}, "notes_on_the_results": {"notes": ["The cut breaks 18.4 Y–Rh (2.92 to 3.04 Å), 12.3 Rh–Rh (3.34 Å), 9.2 Y–Y (3.34 Å), 6.1 Hf–Rh (2.80 Å) and 3.1 Hf–Hf (3.34 Å) bonds per nm², for the two new faces together."]}, "run_times": {"this_property": ["The learned potential PET-OMat, first guess at the structure, which DFT may not use (8 atoms): 9 s on 4 vCPUs (AMD EPYC).", "The learned potential PET-OMat, screening and relaxations of candidate slabs, 3 runs (at most 112 atoms): from 22 s (1 face) to 3.8 min (15 faces) on 16 vCPUs (AMD EPYC), summing to 4.7 min.", "r²SCAN relaxation in a fixed cell, 5 runs (cell with vacuum): from 11 s (16 atoms, 64 k-points, 4 steps) to 34 s (32 atoms, 33 k-points, 4 steps) on 16 vCPUs (AMD EPYC), summing to 1.7 min.", "r²SCAN relaxation in a fixed cell (8 atoms, 121 k-points, cell with vacuum, 5 steps): 51 s on 4 vCPUs (Intel Xeon).", "r²SCAN single point, 6 runs: from 12 s (16 atoms, 144 k-points, cell with vacuum) to 87 s (40 atoms, 48 k-points, cell with vacuum) on 16 vCPUs, summing to 3.7 min.", "r²SCAN single point, 4 runs (8 atoms): from 58 s (1,445 k-points) to 3.1 min (1,344 k-points) on 4 vCPUs (Intel Xeon), summing to 7.1 min.", "Together these used 3.2 vCPU-hours.", "These runs were for 6 cuts of its faces together."]}}